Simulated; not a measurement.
{"formula": "KFeNbSe3", "space_group": "P2_1/m", "property": "altermagnetism and spin splitting", "method": {"name": "r²SCAN", "program": "dft", "known_error": "Its classing of a given order agreed with a second analysis for all 137 antiferromagnets in our tests, so it is as sure as the calculated order and structure."}, "notes": ["These values belong to the calculated collinear order, which may well not be the real one, and another order would have others.", "In the calculated order, spins are parallel out to 2.67 Å, and opposed in all of the Fe–Nb pairs at 2.82 Å and in none of the Fe–Fe pairs at 3.70 Å. The real crystal's pattern can be another.", "The remaining notes are on the crystal's structure and ground state.", "r²SCAN's large moments can open a gap in a chalcogenide or pnictide of Fe, Co or Ni that is really a metal, as FeSe is, though a real gap may also be over twice as wide.", "r²SCAN can choose the wrong magnetic order, or give one to a crystal that really has none.", "r²SCAN puts the magnetic metals Cr, Fe and Co too low in energy beside many of their compounds, so this crystal's energy above the hull may be too high."], "caution": "The crystal's structure or ground state is in some doubt; see the notes after the results.", "structure": {"cell": {"a": 8.623, "b": 3.703, "c": 9.774, "beta": 115.35}, "sites": [["K", "2e", 0.2495, 0.25, 0.2605], ["Fe", "2e", 0.0839, 0.25, 0.6037], ["Nb", "2e", 0.7047, 0.25, 0.1786], ["Se", "2e", 0.1007, 0.25, 0.8562], ["Se", "2e", 0.5375, 0.25, 0.8689], ["Se", "2e", 0.7636, 0.25, 0.4613]], "relaxed_in": "r²SCAN", "starting_structure": "a calculated one from the Alexandria database"}, "values": {"is_altermagnet": false, "largest_spin_moment_within_a_sphere_μB": 2.9}, "ground_state": {"method": "r²SCAN", "program": "dft", "energy_above_hull_meV_per_atom": 28, "magnetic_order": "antiferromagnetic", "kind_of_order_is_decided_in_this_method": false}, "notes_on_the_results": {"notes": ["It isn't an altermagnet, since a translation takes one spin's atoms to the other's, which makes the two spins' bands the same at every k-point. None of the orders that were searched is one.", "The remaining notes are on the crystal's structure and ground state.", "The magnetic order is undecided, since the lowest states are too close to rank with confidence.", "The gap depends on the order: in r²SCAN and on the same k-points, another state, with a net moment of 2.0 μB per formula unit, has a gap that is 0.16 eV narrower."]}}